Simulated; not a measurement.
{"formula": "SrAg2HgBr6", "space_group": "R3", "property": "band gap", "method": {"name": "HSE06, without phonons or spin–orbit coupling, but for the values that name the coupling", "program": "dft", "known_error": "In our tests on 80 compounds of Cu or Ag, HSE06 missed the measured gap by 0.35 eV on average, and was usually too narrow."}, "notes": ["The change that spin–orbit coupling makes to the gap is from HSE06 made self-consistent with it."], "values": {"band_gap_eV": 2.13, "gap_type": "direct", "valence_top_at": "Γ", "conduction_bottom_at": "Γ", "least_direct_gap_eV": 2.13, "band_gap_with_spin_orbit_eV": 2.1, "least_direct_gap_with_spin_orbit_eV": 2.1}, "structure": {"cell": {"a": 7.184, "c": 19.835}, "sites": [["Ag", "3a", 0, 0, 0], ["Ag", "3a", 0, 0, 0.4945], ["Sr", "3a", 0, 0, 0.1874], ["Hg", "3a", 0, 0, 0.6861], ["Br", "9b", 0.004, 0.3296, 0.0867], ["Br", "9b", 0.0158, 0.6396, 0.2585]], "relaxed_in": "r²SCAN+rVV10", "starting_structure": "a calculated one from the Alexandria database"}, "ground_state": {"method": "r²SCAN+rVV10", "program": "dft", "energy_above_hull_meV_per_atom": 55, "band_gap_eV": 1.31, "band_gap_with_spin_orbit_eV": 1.3, "magnetic_order": "none"}, "run_times": {"this_property": ["HSE06 single point, 2 runs (10 atoms): 13 s (16 k-points) and 51 s (4×4×4 k-mesh) on 16 vCPUs (Intel Xeon).", "HSE06+SOC single point (10 atoms, 16 k-points): 82 s on 16 vCPUs (Intel Xeon).", "Together these used 39 vCPU-minutes."]}}